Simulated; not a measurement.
{"formula": "Ba2NiRuO6", "space_group": "R-3m", "property": "magnetic ordering temperature, exchange couplings and magnons", "method": {"name": "r²SCAN linear response, with a classical Monte Carlo", "program": "The DFT code and UppASD 6.0.2"}, "notes": ["The spins are turned slightly, with all the electrons free to relax, and the energy is mapped on E = −Σ J e·e over pairs of unit vectors, so a positive J favours parallel spins.", "The response leaves out the U with which the crystal was relaxed.", "The Curie–Weiss temperature is much rougher than an ordering temperature, and can have the wrong sign where couplings compete.", "A coupling's neighbours are the number of such pairs that an atom of its first site has, on average.", "An element's sites are numbered as they come in the structure.", "The remaining notes are on the crystal's structure and ground state.", "r²SCAN+U can choose the wrong magnetic order, or give one to a crystal that really has none."], "caution": "Some of these results are doubtful; see the notes after them.", "values": {"curie_temperature_K": 129, "mean_field_temperature_K": 209, "curie_weiss_temperature_K": 200, "model_keeps_the_order": true, "magnon_bandwidth_meV": 98, "spin_wave_stiffness_meV_Å2": 54, "exchange_stiffness_pJ_per_m": 0.64, "mean_spins_with_what_they_induce_μB": {"Ni": 1.86, "Ru1": 2.14, "Ru2": 2.14}, "chief_couplings": [{"pair": "Ni–Ru2", "distance_Å": 2.59, "neighbours": 1, "J_meV": 16.6}, {"pair": "Ni–Ru2", "distance_Å": 6.29, "neighbours": 6, "J_meV": -0.7}, {"pair": "Ni–Ru1", "distance_Å": 3.93, "neighbours": 3, "J_meV": 8.1}, {"pair": "Ni–Ni", "distance_Å": 5.19, "neighbours": 1, "J_meV": 13.4}, {"pair": "Ni–Ni", "distance_Å": 5.38, "neighbours": 3, "J_meV": -3.3}, {"pair": "Ru1–Ru2", "distance_Å": 5.76, "neighbours": 6, "J_meV": 2.8}, {"pair": "Ru1–Ru1", "distance_Å": 5.73, "neighbours": 6, "J_meV": 2.4}]}, "structure": {"cell": {"a": 5.735, "c": 28.278}, "sites": [["Ba", "6c", 0, 0, 0.1266], ["Ba", "6c", 0, 0, 0.2871], ["Ni", "6c", 0, 0, 0.4083], ["Ru", "3a", 0, 0, 0], ["Ru", "3b", 0, 0, 0.5], ["O", "18h", 0.1542, 0.8458, 0.4588], ["O", "18h", 0.1589, 0.8411, 0.0389]], "relaxed_in": "r²SCAN+U (U = 2.4 eV on Ni)", "starting_structure": "a calculated one from the Alexandria database"}, "ground_state": {"method": "r²SCAN+U", "program": "dft", "energy_above_hull_meV_per_atom": 31, "magnetic_order": "ferromagnetic"}, "notes_on_the_results": {"notes": ["An oxide or a halide without a gap is often a false metal, whose couplings can be far from the real crystal's.", "In this calculation it is a metal. The moments on O1 (0.17 μB) and O2 (0.13 μB) count as induced, and not as spins. Induced moments are by Hirshfeld's partitioning.", "All of one atom's couplings add up to: Ni +34.2, Ru1 +78.2, Ru2 +52.7 meV. The model fades them out between 12 and 24 Å, and each sum is of the faded ones, though the chief couplings are given whole.", "In the model this order is stable against every small turn, so no spiral, canting or other order lies lower.", "The magnons are from linear spin-wave theory without anisotropy. The higher magnons would be broadened by the electrons' spin flips.", "The response is on a k-mesh of 392 points, with a smearing of 0.1 eV.", "A metal's distant couplings converge slowly. In our test on 142 metals of up to 16 atoms, by the force theorem, a k-mesh 1.5 times as fine, with the couplings faded out by 36 Å, changed the mean-field temperature by a median 1%. It changed those stiffnesses and magnon speeds that we would give as values by a median 3%, and one in ten by over 14%, and it reversed the order's stability against small turns in 9 of the metals.", "The remaining notes are on the crystal's structure and ground state.", "Another structure of this formula, one from Alexandria in space group Fm-3m, lies 9 meV per atom below the crystal.", "The Ru ions lie on a symmetry axis and, by a rough count from the net moment, may have their d level partly filled. Uniform strains that split it led to no clearly lower state, but no run started from a Jahn–Teller distortion that alternates from ion to ion. So r²SCAN+U could have missed a gap that needs such a distortion, or an order of the orbitals or charges.", "The crystal comes out as a metal with its U, which suits insulators: a U favours moments, and an order of charges or orbitals that would open a gap can be missed.", "The ground state leaves out spin–orbit coupling, which is strong on Ru, and can change or remove the moments, and with them the order and any gap."]}, "run_times": {"this_property": ["r²SCAN single point (20 atoms, 64 k-points, spin-polarised, light settings): 29 s on 4 vCPUs (AMD EPYC).", "r²SCAN single point with exchange couplings (20 atoms, 392 k-points, spin-polarised): 6.8 min on 16 vCPUs (Intel Xeon).", "UppASD, classical Heisenberg Monte Carlo temperature scan with the model's ground state and spin waves (4 spins and 1,741 couplings per cell, supercells of some thousands of spins): 3.9 min on 2 vCPUs (AMD EPYC).", "Together these used 2.0 vCPU-hours."]}}